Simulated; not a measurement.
{"formula": "Mg3Cd(CO3)4", "space_group": "R32", "property": "Bader charges", "method": {"name": "r²SCAN, with Bader's analysis of the density", "program": "our DFT code", "known_error": "In our tests on over 100 crystals, our DFT code's and VASP's mean charges of an element differed by 0.01 e in the median, and by about 0.3 e at most, in perchlorates, where our DFT code's match a calculation with all the electrons."}, "notes": ["Sites are numbered by element in the order of the structure's list, and are given only where an element's atoms differ by 0.05 e or more.", "A Bader charge is not an oxidation state: in a salt it's usually smaller, and in an alloy it also counts how the atoms share the space.", "Our own script averages the atoms' charges, and gives any maximum of the density on a bond between two like atoms of a non-metal or metalloid to those atoms.", "The remaining notes are on the crystal's structure and ground state.", "The gap in r²SCAN is typically 20 to 30% too narrow, by our tests."], "structure": {"cell": {"a": 9.491, "c": 7.704}, "sites": [["Mg", "9d", 0.5425, 0, 0], ["Cd", "3a", 0, 0, 0], ["C", "3b", 0, 0, 0.5], ["C", "9e", 0.4582, 0, 0.5], ["O", "9e", 0.593, 0, 0.5], ["O", "9e", 0.8648, 0, 0.5], ["O", "18f", 0.0093, 0.207, 0.1793]], "relaxed_in": "r²SCAN", "starting_structure": "a calculated one from the Alexandria database"}, "values": {"mean_charges_e": {"Mg": 1.78, "Cd": 1.44, "C": 2.41, "O": -1.37}, "charges_of_unlike_sites_e": {"O1": -1.4, "O2": -1.4, "O3": -1.34}, "mean_basin_volumes_Å3": {"Mg": 4.7, "Cd": 14.6, "C": 2.8, "O": 13.4}}, "ground_state": {"method": "r²SCAN", "program": "our DFT code", "energy_above_hull_meV_per_atom": 13, "magnetic_order": "none"}, "run_times": {"this_property": ["Our DFT code, r²SCAN single point with Bader charges (20 atoms, 6×6×6 k-mesh): 51 s on 4 vCPUs (Intel Xeon)."]}}